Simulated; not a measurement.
{"material": "ZnO with Li on 16.7% of the cation sites and Al on 16.7% of the cation sites, stress-free", "series": ["ZnO with 8 Li on cation sites and 8 X on cation sites, in a cell of 48 formula units, stress-free: the element X changes", "ZnO with n Li on cation sites and n Al on cation sites, in a cell of 48 formula units, stress-free: the number n changes"], "method": "Plane-wave PAW DFT in our DFT code, with static nuclei, in a neutral periodic cell of 48 formula units, Zn32Li8Al8O48. Structures were searched with the learned potential PET-MAD, which also proposed the steps, and relaxed on r²SCAN+rVV10's forces at the k-point (¼, ¼, ¼). Values in r²SCAN, PBEsol and LDA are each relaxed again in that functional, on its own lattice, and HSE06's are single points on the r²SCAN+rVV10 structures. Energies, gaps and charges are taken on four k-points that include Γ, after a search for lower electronic states, which also tries spin in the main method, and in the others if the gap is narrow. A gap is between the last filled and the first empty level there, a defect's included. The smooth cutoff is centred at 570 eV, or 510 eV in HSE06. The cell's size and c/a are free, and it keeps its hexagonal or cubic shape. The cations are in one fixed quasi-random arrangement. Coordinations are Hoppe's effective ones, with their weighted bond lengths. The layered structure is the wurtzite's own cell, relaxed with each column's mean buckling held at zero, so it needn't be a minimum. Rock salt and zinc blende have a quasi-random arrangement of their own. Two cells' levels are lined up by the mean electrostatic potential at their O atoms. There is no vibrational, surface or interface energy.", "known_errors": ["The checks against measurements give mean differences, for r²SCAN+rVV10 unless another method is named. Our marks were set beforehand. A value's is in brackets, and changes between compositions or stresses have to be within 50% of their size, with 80% going the right way.", "The lattice constant a, against AlScN and GaScN films: 0.8% off on 13 values (mark 1%); the changes are 31% off; 9 of 9 go the right way. This met our marks.", "The ratio c/a, against AlScN, AlBN, GaScN and ZnMgO films: 0.9% off on 20 values (mark 1.5%); the changes are 33% off; 12 of 12 go the right way. This met our marks.", "The HSE06 gap, against AlScN, AlBN, AlYN and ZnMgO films: 12% off on 13 values (mark 10%); the changes are 39% off; 7 of 8 go the right way. This missed our marks.", "The dopant's share past which rock salt is lower than wurtzite, against where it first appears in films: 33% off on 4 values (mark 25%). This missed our marks. It's 49% against 35 to 40% in AlScN, 37% against 58% in ZnMgO, and 19% against 30% in AlCrN.", "Other dopants weren't checked, nor the effects of vacancies or strain.", "VASP's r²SCAN+rVV10 differs by 1% on 7 energies (of 339 meV per formula unit on average).", "In undoped crystals, on 33 energies (of 350 meV per formula unit on average), the differences from the RPA are 3% for r²SCAN+rVV10, 5% for r²SCAN, 9% for PBEsol, 6% for LDA and 4% for HSE06.", "A doped cell's stress-free phases are searched twice, the second time harder. So a lower form may remain.", "Another quasi-random arrangement of the dopants changed 36 energies between phases by 5% on average, and 27 meV per formula unit at most."], "energy_over_the_wurtzite_phase_meV_per_formula_unit": {"layered hexagonal (held flat)": {"r²SCAN+rVV10": 67.2, "r²SCAN": 76.7, "PBEsol": 71.7, "LDA": 67.6, "HSE06": 83.7, "methods_agree_on_the_sign": "yes"}, "rock salt": {"r²SCAN+rVV10": 29.9, "r²SCAN": 76.1, "PBEsol": 70.2, "LDA": 48.2, "HSE06": 116.2, "methods_agree_on_the_sign": "yes"}, "zinc blende": {"r²SCAN+rVV10": -4.7, "r²SCAN": -4.2, "PBEsol": -6.5, "LDA": -8.2, "HSE06": -0.8, "methods_agree_on_the_sign": "too close to tell"}}, "lowest_of_these": {"r²SCAN+rVV10": "zinc blende", "r²SCAN": "zinc blende", "PBEsol": "zinc blende", "LDA": "zinc blende", "HSE06": "zinc blende or wurtzite (within 2 meV)"}, "changes": {"from": "ZnO, stress-free", "the layered hexagonal (held flat) phase's energy over the wurtzite phase's, in meV per formula unit": {"r²SCAN+rVV10": -40.4, "r²SCAN": -42.1, "PBEsol": -50.0, "LDA": -56.8, "HSE06": -47.5, "methods_agree_on_the_sign": "yes"}, "the rock salt phase's energy over the wurtzite phase's, in meV per formula unit": {"r²SCAN+rVV10": -121.8, "r²SCAN": -129.8, "PBEsol": -154.0, "LDA": -168.5, "HSE06": -147.2, "methods_agree_on_the_sign": "yes"}, "the zinc blende phase's energy over the wurtzite phase's, in meV per formula unit": {"r²SCAN+rVV10": -22.1, "r²SCAN": -22.2, "PBEsol": -20.5, "LDA": -21.4, "HSE06": -23.7, "methods_agree_on_the_sign": "yes"}, "the wurtzite phase's gap, in eV": {"r²SCAN+rVV10": 0.21, "r²SCAN": 0.19, "PBEsol": 0.22, "LDA": 0.21, "HSE06": 0.07, "methods_agree_on_the_sign": "yes"}, "the wurtzite phase's last filled and first empty levels, in eV": {"HSE06": [0.41, 0.48]}}, "phases": {"wurtzite": {"search": "PET-MAD relaxed 51 starts, of which 51 kept this phase, and r²SCAN+rVV10 refined 2.", "r²SCAN+rVV10": {"a_A": 3.183, "c_A": 5.083, "c_over_a": 1.597, "mean_u": 0.3814, "least_and_most_buckling_of_a_column_A": [0.48, 0.75], "volume_per_cation_site_A3": 22.3, "by_element": {"Zn": {"coordination": 3.8, "bond_A": 1.956, "bader_charge_e": 1.28}, "Li": {"coordination": 3.7, "bond_A": 1.935, "bader_charge_e": 0.89}, "Al": {"coordination": 3.9, "bond_A": 1.782, "bader_charge_e": 2.56}, "O": {"coordination": 3.7, "bond_A": 1.908, "bader_charge_e": -1.43}}}, "r²SCAN": {"a_A": 3.194, "c_A": 5.101}, "PBEsol": {"a_A": 3.19, "c_A": 5.104}, "LDA": {"a_A": 3.148, "c_A": 5.04}, "gap_eV": {"r²SCAN+rVV10": 1.42, "r²SCAN": 1.45, "PBEsol": 0.94, "LDA": 1.02, "HSE06": 2.64}}, "layered hexagonal (held flat)": {"r²SCAN+rVV10": {"a_A": 3.393, "c_A": 4.277, "c_over_a": 1.26, "mean_u": 0.5, "least_and_most_buckling_of_a_column_A": [0.0, 0.0], "volume_per_cation_site_A3": 21.32, "by_element": {"Zn": {"coordination": 4.4, "bond_A": 2.016, "bader_charge_e": 1.31}, "Li": {"coordination": 4.3, "bond_A": 2.017, "bader_charge_e": 0.9}, "Al": {"coordination": 4.4, "bond_A": 1.84, "bader_charge_e": 2.58}, "O": {"coordination": 4.2, "bond_A": 1.97, "bader_charge_e": -1.45}}}, "r²SCAN": {"a_A": 3.403, "c_A": 4.289}, "PBEsol": {"a_A": 3.399, "c_A": 4.3}, "LDA": {"a_A": 3.357, "c_A": 4.247}, "gap_eV": {"r²SCAN+rVV10": 1.43, "r²SCAN": 1.49, "PBEsol": 0.97, "LDA": 1.05, "HSE06": 2.66}, "last_filled_and_first_empty_levels'_shifts_from_the_wurtzite_phase_eV": {"HSE06": [0.07, 0.09]}}, "rock salt": {"search": "PET-MAD relaxed 51 starts, of which 51 kept this phase, and r²SCAN+rVV10 refined 2.", "r²SCAN+rVV10": {"a_A": 4.18, "volume_per_cation_site_A3": 18.26, "by_element": {"Zn": {"coordination": 5.7, "bond_A": 2.103, "bader_charge_e": 1.33}, "Al": {"coordination": 5.9, "bond_A": 1.938, "bader_charge_e": 2.59}, "Li": {"coordination": 5.7, "bond_A": 2.125, "bader_charge_e": 0.9}, "O": {"coordination": 5.6, "bond_A": 2.065, "bader_charge_e": -1.47}}}, "r²SCAN": {"a_A": 4.192}, "PBEsol": {"a_A": 4.192}, "LDA": {"a_A": 4.142}, "gap_eV": {"r²SCAN+rVV10": 2.28, "r²SCAN": 2.28, "PBEsol": 1.59, "LDA": 1.83, "HSE06": 3.5}, "last_filled_and_first_empty_levels'_shifts_from_the_wurtzite_phase_eV": {"HSE06": [-0.3, 0.56]}}, "zinc blende": {"search": "PET-MAD relaxed 51 starts, of which 51 kept this phase, and r²SCAN+rVV10 refined 2.", "r²SCAN+rVV10": {"a_A": 4.465, "volume_per_cation_site_A3": 22.26, "by_element": {"Zn": {"coordination": 3.8, "bond_A": 1.957, "bader_charge_e": 1.27}, "Al": {"coordination": 4.0, "bond_A": 1.78, "bader_charge_e": 2.56}, "Li": {"coordination": 3.8, "bond_A": 1.937, "bader_charge_e": 0.89}, "O": {"coordination": 3.7, "bond_A": 1.908, "bader_charge_e": -1.42}}}, "r²SCAN": {"a_A": 4.48}, "PBEsol": {"a_A": 4.477}, "LDA": {"a_A": 4.42}, "gap_eV": {"r²SCAN+rVV10": 1.78, "r²SCAN": 1.81, "PBEsol": 1.28, "LDA": 1.39, "HSE06": 3.01}, "last_filled_and_first_empty_levels'_shifts_from_the_wurtzite_phase_eV": {"HSE06": [-0.43, -0.05]}}}, "r²SCAN+rVV10_structure_of_the_wurtzite_phase": {"cell_A": [[9.55, 0.0, 0.0], [0.0, 11.027, 0.0], [0.0, 0.0, 10.166]], "fractional_positions": {"Zn": "0.9969 0.9905 0.9958; 0.1732 0.2451 0.9978; 0.0049 0.1689 0.2473; 0.0029 0.9963 0.5015; 0.1763 0.2458 0.5034; 0.0079 0.1620 0.7480; 0.1779 0.4168 0.7476; 0.9962 0.6697 0.2484; 0.1716 0.9253 0.2530; 0.0060 0.4965 0.5058; 0.0035 0.6701 0.7554; 0.1792 0.9183 0.7481; 0.3283 0.1644 0.2404; 0.4910 0.4125 0.2502; 0.4893 0.2431 0.5149; 0.3337 0.4998 0.9982; 0.5015 0.7579 0.9841; 0.4982 0.9253 0.2375; 0.5107 0.7641 0.5118; 0.4918 0.9255 0.7570; 0.8342 0.2438 0.9965; 0.6635 0.1666 0.2449; 0.6600 0.0032 0.4953; 0.8340 0.2457 0.5035; 0.6565 0.1676 0.7495; 0.8326 0.4146 0.7506; 0.6639 0.4956 0.9921; 0.8273 0.9173 0.2418; 0.6628 0.4974 0.5102; 0.8327 0.7534 0.5040; 0.6633 0.6672 0.7588; 0.8274 0.9175 0.7625", "Li": "0.1700 0.4141 0.2537; 0.3356 0.0030 0.9901; 0.3377 0.0018 0.5006; 0.3366 0.1664 0.7499; 0.4960 0.4194 0.7467; 0.3362 0.6670 0.7477; 0.6648 0.9982 0.9965; 0.8233 0.7538 0.0037", "Al": "0.0028 0.5002 0.0050; 0.1727 0.7458 0.9997; 0.1658 0.7482 0.5029; 0.4967 0.2494 0.9915; 0.3338 0.6619 0.2501; 0.3289 0.4999 0.5040; 0.8347 0.4199 0.2501; 0.6651 0.6636 0.2520", "O": "0.0002 0.9983 0.1924; 0.1646 0.2580 0.1885; 0.0023 0.1659 0.4402; 0.1792 0.4245 0.4436; 0.0005 0.9933 0.6925; 0.1678 0.2526 0.6928; 0.0018 0.1633 0.9436; 0.1537 0.4250 0.9477; 0.9833 0.4979 0.1823; 0.1820 0.7373 0.1814; 0.0135 0.6703 0.4413; 0.1656 0.8951 0.4401; 0.0012 0.5017 0.6957; 0.1672 0.7455 0.6743; 0.0207 0.6560 0.9589; 0.1622 0.8934 0.9432; 0.3296 0.9980 0.1785; 0.5007 0.2555 0.1709; 0.3359 0.1664 0.4290; 0.4843 0.4320 0.4408; 0.3328 0.0044 0.6844; 0.4983 0.2587 0.6971; 0.3454 0.1758 0.9442; 0.4970 0.4074 0.9507; 0.3316 0.5120 0.1957; 0.4985 0.7263 0.2066; 0.3123 0.6582 0.4300; 0.4989 0.9144 0.4280; 0.3326 0.5078 0.6739; 0.4998 0.7501 0.6943; 0.3234 0.6692 0.9468; 0.4988 0.9207 0.9465; 0.6670 0.0041 0.1851; 0.8315 0.2691 0.1943; 0.6632 0.1759 0.4358; 0.8369 0.4219 0.4250; 0.6675 0.0012 0.6864; 0.8354 0.2483 0.6941; 0.6563 0.1812 0.9462; 0.8495 0.4251 0.9504; 0.6789 0.5043 0.2047; 0.8174 0.7390 0.1999; 0.6667 0.6633 0.4278; 0.8325 0.9162 0.4366; 0.6687 0.5001 0.6960; 0.8348 0.7466 0.6932; 0.6653 0.6618 0.9526; 0.8294 0.9116 0.9488"}}, "run_times": ["one phase's search with PET-MAD, and its r²SCAN+rVV10 relaxations in our DFT code, 6 runs (96 atoms): 82 to 280 s each on 8 vCPUs (AMD EPYC 9755, Intel Xeon).", "one route's r²SCAN+rVV10 relaxations and elastic bands in our DFT code, with starts and steps from PET-MAD (96 atoms): 649 s on 8 vCPUs (AMD EPYC 9755).", "r²SCAN+rVV10 single points in our DFT code, with a search for lower electronic states and Bader charges (96 atoms): 590 s on 8 vCPUs (AMD EPYC 9755).", "the phases, bands and saddle relaxed again in r²SCAN, in our DFT code, with steps from PET-MAD (96 atoms): 652 s on 8 vCPUs (AMD EPYC 9755).", "r²SCAN single points in our DFT code, with a search for lower electronic states (96 atoms): 144 s on 8 vCPUs (AMD EPYC 9755).", "the phases, bands and saddle relaxed again in PBEsol, in our DFT code, with steps from PET-MAD (96 atoms): 401 s on 8 vCPUs (AMD EPYC 9755).", "PBEsol single points in our DFT code, with a search for lower electronic states (96 atoms): 88 s on 8 vCPUs (AMD EPYC 9755).", "the phases, bands and saddle relaxed again in LDA, in our DFT code, with steps from PET-MAD (96 atoms): 349 s on 8 vCPUs (AMD EPYC 9755).", "LDA single points in our DFT code, with a search for lower electronic states (96 atoms): 87 s on 8 vCPUs (AMD EPYC 9755).", "HSE06 single points in our DFT code, with a search for lower electronic states (96 atoms): 38 s on one H100."]}